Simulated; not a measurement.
{"formula": "Bi2S3", "space_group": "Pnma", "property": "Seebeck coefficient against doping and temperature", "of": {"carriers": "holes"}, "method": {"name": "Boltzmann equation at a constant relaxation time, on r²SCAN's bands with spin–orbit coupling and without rVV10", "program": "Our DFT code and BoltzTraP2 26.3.1", "known_error": "In our only tests with gaps over 1 eV in r²SCAN, on three oxides and TiCoSb, whose gaps reach 2.2 eV, it fell short of all 14 measured coefficients, typically by a third. Our checks add no k-points between the lines that a note describes, so a value can occasionally be off by several times what they show, above all where many bands cross near an edge, as in a supercell."}, "notes": ["Each mass is that of one parabolic band with as many holes and the same conductivity or Seebeck coefficient. Those are of the holes alone, and count the undoped crystal's own among them.", "The values without an axis are for grains of all orientations side by side.", "While one sign of carrier conducts, the coefficient depends on how the relaxation time changes with energy, and not on its length. The second set of values has scattering in proportion to the density of states, which in doped crystals missed measurements by more, nearly always falling short, and sometimes had the wrong sign.", "Doping only moves the Fermi level in the static crystal's bands, which is crude at 10²¹ per cm³. Phonon drag and polarons are left out, and whether the crystal can be so doped or so heated isn't calculated.", "The remaining notes are on the crystal's structure and ground state.", "Without spin–orbit coupling, the gap in r²SCAN+rVV10 of a compound of Pb, Bi or Po can be far wider than the real one, as it is in PbTe and Bi₂Te₃.", "With spin–orbit coupling a gap in r²SCAN+rVV10 is usually too narrow, so it needn't be nearer the real one than the gap without."], "caution": "Some of these results are doubtful; see the notes after them.", "values": {"net_doping_per_cm3": [1e+18, 1e+19, 1e+20, 1e+21], "seebeck_coefficient_microvolt_per_K": {"300 K": [597, 399, 204, 71], "600 K": [696, 498, 303, 141], "900 K": [603, 563, 368, 188]}, "seebeck_coefficient_with_scattering_by_density_of_states_microvolt_per_K": {"300 K": [565, 367, 170, -12], "600 K": [632, 434, 237, 56], "900 K": [172, 481, 292, 107]}, "seebeck_coefficient_by_axis_microvolt_per_K": {"a": {"300 K": [568, 371, 179, 69], "600 K": [678, 480, 287, 136], "900 K": [501, 550, 358, 182]}, "b": {"300 K": [605, 407, 211, 65], "600 K": [694, 496, 301, 132], "900 K": [600, 559, 364, 183]}, "c": {"300 K": [609, 410, 211, 80], "600 K": [707, 509, 314, 154], "900 K": [665, 574, 379, 196]}}, "conductivity_over_relaxation_time_1e18_per_ohm_m_s": {"300 K": [0.02, 0.2, 1.9, 13], "600 K": [0.015, 0.15, 1.4, 11], "900 K": [0.013, 0.11, 1.1, 9.3]}, "conductivity_over_relaxation_time_by_axis_1e18_per_ohm_m_s": {"a": {"300 K": [0.015, 0.14, 1.3, 6.7], "600 K": [0.0088, 0.087, 0.83, 5.9], "900 K": [0.0076, 0.062, 0.6, 5.0]}, "b": {"300 K": [0.026, 0.26, 2.6, 18], "600 K": [0.02, 0.2, 1.9, 15], "900 K": [0.017, 0.15, 1.4, 12]}, "c": {"300 K": [0.019, 0.19, 1.9, 13], "600 K": [0.015, 0.15, 1.5, 12], "900 K": [0.013, 0.12, 1.2, 11]}}, "undoped_seebeck_coefficient_microvolt_per_K": {"600 K": -409, "900 K": -304}, "undoped_seebeck_coefficient_with_scattering_by_density_of_states_microvolt_per_K": {"600 K": -848, "900 K": -590}, "undoped_seebeck_coefficient_by_axis_microvolt_per_K": {"a": {"600 K": -648, "900 K": -433}, "b": {"600 K": -354, "900 K": -316}, "c": {"600 K": -200, "900 K": -146}}, "undoped_conductivity_over_relaxation_time_1e18_per_ohm_m_s": {"600 K": 0.00012, "900 K": 0.0084}, "undoped_conductivity_over_relaxation_time_by_axis_1e18_per_ohm_m_s": {"a": {"600 K": 0.00012, "900 K": 0.0072}, "b": {"600 K": 0.00015, "900 K": 0.011}, "c": {"600 K": 9.9e-05, "900 K": 0.0068}}, "undoped_carriers_of_each_sign_per_cm3": {"600 K": 2500000000000000.0, "900 K": 2e+17}, "fermi_level_below_the_valence_band_top_eV": {"300 K": [-0.12, -0.06, 0.01, 0.12], "600 K": [-0.3, -0.18, -0.06, 0.09], "900 K": [-0.51, -0.34, -0.16, 0.05]}, "conductivity_mass_in_electron_masses": {"300 K": [1.4, 1.4, 1.4, 2.2], "600 K": [1.9, 1.9, 2.0, 2.6], "900 K": [2.6, 2.6, 2.6, 3.0]}, "seebeck_mass_in_electron_masses": {"300 K": [2.2, 2.2, 2.1, 2.4], "600 K": [2.4, 2.4, 2.4, 2.8], "900 K": [2.7, 2.7, 2.7, 2.9]}, "highest_power_factor_over_relaxation_time_1e10_W_per_m_K2_s": {"300 K": 8.4, "600 K": 22, "900 K": 33}, "doping_at_that_power_factor_per_cm3": {"300 K": 2e+20, "600 K": 1e+21, "900 K": 1e+21}, "seebeck_coefficient_at_that_power_factor_microvolt_per_K": {"300 K": 167, "600 K": 141, "900 K": 188}, "gap_of_these_bands_eV": 1.14}, "structure": {"cell": {"a": 11.361, "b": 3.987, "c": 11.076}, "sites": [["Bi", "4c", 0.0133, 0.25, 0.1743], ["Bi", "4c", 0.3393, 0.25, 0.9672], ["S", "4c", 0.0491, 0.25, 0.6286], ["S", "4c", 0.2141, 0.25, 0.3067], ["S", "4c", 0.3784, 0.25, 0.5572]], "relaxed_in": "r²SCAN+rVV10", "starting_structure": "a measured one from the Crystallography Open Database"}, "ground_state": {"method": "r²SCAN+rVV10", "program": "our DFT code", "energy_above_hull_meV_per_atom": 0, "magnetic_order": "none"}, "notes_on_the_results": {"notes": ["The undoped crystal's own electrons and holes change the coefficient by 10 μV/K or more up to 10¹⁸ per cm³ at 900 K, and the second set's often at heavier doping and lower temperature too. Those values hang on the gap, and on giving electrons and holes the same relaxation time. r²SCAN usually makes a gap too narrow.", "The bands have a gap of 1.14 eV, against a gap of 1.64 eV without spin–orbit coupling.", "Within 0.3 eV of their top, the valence bands have maxima at a point near k = (0.33, 0, 0.06) (2 valleys), at a point near k = (0, 0.4, 0) (2 valleys, 0.14 eV lower), at a point near k = (0.5, 0.17, 0.5) (2 valleys, 0.20 eV lower), at Γ (one valley, 0.21 eV lower) and further off at other points. Here k is in the reciprocal axes of the conventional cell. Valleys with a barrier of under 15 meV between them count as one. Where two bands cross, the interpolation can make the crossing look like a valley.", "The sums count the calculated bands' states within 1.2 eV of the band edges, with BoltzTraP2's limit on the Fermi function's argument (fd._FD_XMAX) set to 60. For the second set, our script finds the mean squared velocity at each energy in bins of 0.005 meV, on up to eight randomly shifted k-meshes.", "BoltzTraP2 interpolated the bands from 309 k-points that symmetry leaves distinct, and misses further points near the edges by about 1 meV. The crystal's lattice planes lie up to 11.4 Å apart, so each k-point near a band edge was put on a line of 12 across the zone, at right angles to those planes. As a check, the sums were repeated with lines of half as many, and with a Fourier series that is smoother from one line to the next, each time with other random shifts. That changes the given tables of Seebeck coefficients and conductivities by 5% or less, with a coefficient's size taken as at least 86 μV/K and at most 500.", "The undoped values hang on the gap, and the coefficient above all on the assumption that electrons and holes have the same relaxation time. At 600 K they hold only for a perfect crystal, since a real one's defects can outnumber so few carriers. At 300 K so few carriers cross the gap that they aren't given.", "The highest power factor is sought among the dopings of 10¹⁷ to 10²¹ per cm³ that give the coefficient the carriers' own sign, and leave the Fermi level within 0.5 eV of the gap. At 600 and 900 K it is still rising at one of those limits.", "The remaining notes are on the crystal's structure and ground state.", "Only estimates put some other structures of this formula higher, so one may still be lower. They rest partly on a stored DFT result in ABINIT's r²SCAN, shifted by a fit to the scale of our DFT code's r²SCAN+rVV10, and partly on a structure that a learned potential relaxed, and DFT didn't."]}, "run_times": {"this_property": ["Our DFT code, r²SCAN single point, 2 runs (20 atoms): 8 s (20 k-points) and 15 s (90 k-points) on 4 vCPUs (AMD EPYC).", "Our DFT code, r²SCAN single point with band energies, 3 runs (20 atoms, 20 k-points): from 5 s (bands at 22 k-points) to 7 s (bands at 44 k-points) on 16 vCPUs (AMD EPYC), summing to 19 s.", "Our DFT code, r²SCAN single point with band energies, 2 runs (20 atoms, 20 k-points, bands at 10 k-points): 9 s each on 4 vCPUs (AMD EPYC).", "Our DFT code, r²SCAN+SOC single point with band energies, 4 runs (20 atoms, 20 k-points): from 30 s (bands at 24 k-points) to 6.6 min (bands at 158 k-points) on 16 vCPUs, summing to 9.3 min.", "BoltzTraP2, band interpolation and Boltzmann transport, 3 runs (20 atoms, 21 bands): from 11 s (252 irreducible k-points) to 16 s (309 irreducible k-points) on 4 vCPUs (Intel Xeon), summing to 40 s.", "BoltzTraP2, band interpolation and search for valleys (20 atoms, 21 bands, 157 irreducible k-points): 3 s on 4 vCPUs (AMD EPYC).", "Together these used 2.7 vCPU-hours."]}}